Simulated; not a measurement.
{"formula": "MgTiRh2", "space_group": "P4/mmm", "property": "electric field gradients and quadrupole couplings", "method": {"name": "r²SCAN", "program": "dft", "known_error": "In our tests on 74 crystals, 83 quadrupole couplings of various elements lay typically 10% from the measured ones, and within 25% four times in five, though small ones can be far off."}, "notes": ["The gradients are for atoms at rest. Vzz is the tensor's principal value of largest size. A coupling is the size of eQVzz/h, for the isotope's tabulated quadrupole moment Q (Stone, IAEA, INDC(NDS)-0833, 2021)."], "caution": "Some of these results are doubtful; see the notes after them.", "structure": {"cell": {"a": 3.089, "c": 6.175}, "sites": [["Mg", "1a", 0, 0, 0], ["Ti", "1b", 0, 0, 0.5], ["Rh", "2h", 0.5, 0.5, 0.2647]], "relaxed_in": "r²SCAN", "starting_structure": "a calculated one from the Open Quantum Materials Database"}, "values": {"sites": {"Mg": {"Vzz_1e21_V_per_m2": -0.03}, "Ti": {"Vzz_1e21_V_per_m2": 1.4, "asymmetry": 0.0, "Vzz_axis": "along c", "isotope": "49Ti", "quadrupole_coupling_size_MHz": 8.35, "highest_NQR_line_MHz": 1.79}, "Rh": {"Vzz_1e21_V_per_m2": -3.8, "asymmetry": 0.0}}}, "ground_state": {"method": "r²SCAN", "program": "dft", "energy_above_hull_meV_per_atom": 0, "magnetic_order": "none"}, "notes_on_the_results": {"notes": ["At Mg and Rh, a coarser mesh of k-points may change the gradient by up to a quarter, or by 0.04 × 10²¹ V/m² where it is small.", "At Mg the asymmetry comes out as 0.00, and 25Mg's coupling and highest NQR line as 0.125 and 0.038 MHz. Only Vzz is given as a value, and it shows only that the gradient is near zero, since in a metal so small a one may be mostly the k-mesh's noise.", "The remaining notes are on the crystal's structure and ground state.", "An estimate puts this formula's other structure higher. It rests on a stored DFT result in the DFT code's r²SCAN+rVV10, shifted by a fit to the scale of the DFT code's r²SCAN. Only the shift depends on a structure that a learned potential relaxed."]}, "run_times": {"this_property": ["r²SCAN single point with electric field gradients (4 atoms, 16,848 k-points): 16 s on 16 vCPUs (AMD EPYC).", "r²SCAN single point with electric field gradients (4 atoms, 6,498 k-points): 21 s on 4 vCPUs (AMD EPYC).", "Together these used 5.7 vCPU-minutes."]}}